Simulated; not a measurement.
{"formula": "NdAuGe", "space_group": "P6_3mc", "property": "electric field gradients and quadrupole couplings", "method": {"name": "r²SCAN", "program": "our DFT code", "known_error": "These runs use's own PAW data, which differ from the ground state's."}, "notes": ["The gradients are for atoms at rest. Vzz is the tensor's principal value of largest size. A coupling is the size of eQVzz/h, for the isotope's tabulated quadrupole moment Q (Stone, IAEA, INDC(NDS)-0833, 2021).", "Spin–orbit coupling is left out, which can move the gradients at and beside Au. In our tests it moved some heavy elements' by next to nothing, and Bi's in Bi₂Se₃ by over half.", "In our tests on five metals of lanthanides with 4f in the core, each relaxed in both codes, our DFT code's and VASP's gradients at atoms other than the lanthanide and Pt differed by up to a quarter, and small ones and their asymmetries by more.", "Any hyperfine field from the 4f moments of Nd is left out.", "The remaining notes are on the crystal's structure and ground state.", "Nd is calculated as trivalent, with its 4f electrons held in the core, so their moment and levels are left out. Its PAW file is pslibrary's, regenerated with an added f projector that was set by agreement with VASP.", "The ground state's values with spin–orbit coupling are our DFT code's without it, plus the changes that VASP finds in r²SCAN, since our DFT code can't add it with our PAW files that hold 4f electrons in the core."], "caution": "Some of these results are doubtful; see the notes after them.", "values": {"sites": {"Nd": {"Vzz_1e21_V_per_m2": null}, "Au": {"Vzz_1e21_V_per_m2": 36.8, "asymmetry": 0.0, "Vzz_axis": "along c", "isotope": "197Au", "quadrupole_coupling_size_MHz": 487, "highest_NQR_line_MHz": 243}, "Ge": {"Vzz_1e21_V_per_m2": -1.62, "asymmetry": 0.0, "isotope": "73Ge", "quadrupole_coupling_size_MHz": 7.66, "highest_NQR_line_MHz": 1.28}}}, "structure": {"cell": {"a": 4.44, "c": 7.988}, "sites": [["Nd", "2a", 0, 0, 0], ["Au", "2b", "1/3", "2/3", 0.2336], ["Ge", "2b", "1/3", "2/3", 0.7769]], "relaxed_in": "r²SCAN", "starting_structure": "a calculated one from the Materials Project"}, "ground_state": {"method": "r²SCAN", "program": "our DFT code", "energy_above_hull_meV_per_atom": 0, "magnetic_order_without_4f_moments": "none"}, "notes_on_the_results": {"notes": ["In 10²¹ V/m², Vzz comes out as −0.46 (asymmetry 0.00) at Nd. That isn't given as a value, since the 4f electrons are frozen as a round shell, which leaves out their own gradient.", "By Löwdin's projections in our DFT code, Au's d orbitals hold 9.57 electrons, and dxy + dx²−y² − (dxz + dyz)/2 − dz² is −0.07, with z along the axis of Vzz. These counts move charge from anions to cations, so they compare only between sites with like neighbours, and to about 0.03 electron. A positive imbalance makes Vzz more positive, but uneven p orbitals, which aren't counted, often outweigh it.", "The gradient at Au is less sure than the known error says. Those of linear gold(I) were 11 to 38% too small, and those of square-planar gold(III) up to 1.9 mm/s off, most of all where the measured one is near zero.", "At Ge, a coarser mesh of k-points may change the gradient by up to a quarter, or by 0.04 × 10²¹ V/m² where it is small.", "The remaining notes are on the crystal's structure and ground state.", "Learned potentials relaxed some other structures of this formula and put them higher, and DFT didn't calculate them, so one may still be lower."]}, "run_times": {"this_property": ["Our DFT code, r²SCAN single point with electric field gradients (6 atoms, 3,971 k-points): 1.8 min on 4 vCPUs (Intel Xeon).", "Our DFT code, r²SCAN single point with electric field gradients on a coarser k-mesh as a check (6 atoms, 1,568 k-points): 26 s on 4 vCPUs (Intel Xeon).", "Our DFT code, r²SCAN single point (6 atoms, 847 k-points): 18 s on 4 vCPUs (AMD EPYC).", "Together these used 10 vCPU-minutes."]}}